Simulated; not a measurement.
{"formula": "KAl5S8", "space_group": "C2/m", "property": "band gap", "method": {"name": "HSE06, without phonons or spin–orbit coupling, but for the values that name the coupling", "program": "dft", "known_error": "In our tests on 150 semiconductors to which it gave 1 to 4 eV, HSE06 missed the measured gap by 0.3 eV on average, and was up to about 1 eV too narrow in ionic ones."}, "notes": ["HSE06's band edges were sought on its k-mesh, at points where the ground state's bands lie at or near their edges, and where its own levels pointed to a narrower gap. So a place that symmetry doesn't fix is usually taken from those bands, and is only rough.", "Coordinates of k are in the reciprocal axes of the conventional cell."], "values": {"band_gap_eV": 3.22, "gap_type": "indirect", "valence_top_at": "near k = (0.21, 0.08, −0.02)", "conduction_bottom_at": "near k = (1, 0.38, −0.5)", "least_direct_gap_eV": 3.47, "least_direct_gap_at": "zone-boundary point k = (1, 0, 0)", "band_gap_with_spin_orbit_eV": 3.22}, "structure": {"cell": {"a": 17.749, "b": 3.538, "c": 8.719, "beta": 105.35}, "sites": [["K", "2a", 0, 0, 0], ["Al", "2d", 0, 0.5, 0.5], ["Al", "4i", 0.1524, 0, 0.4495], ["Al", "4i", 0.2069, 0, 0.8423], ["S", "4i", 0.0805, 0, 0.6415], ["S", "4i", 0.2611, 0, 0.3464], ["S", "4i", 0.3327, 0, 0.0173], ["S", "4i", 0.4209, 0, 0.687]], "relaxed_in": "r²SCAN", "starting_structure": "a calculated one, made by putting other elements into a structure from the Materials Project or the Crystallography Open Database and relaxing it with the learned potential PET-OMat"}, "ground_state": {"method": "r²SCAN", "program": "dft", "energy_above_hull_meV_per_atom": 43, "band_gap_eV": 2.76, "magnetic_order": "none"}, "notes_on_the_results": {"notes": ["Spin–orbit coupling doesn't change the gap in r²SCAN on this structure, and so is taken not to change HSE06's."]}, "run_times": {"this_property": ["HSE06 single point with band energies (14 atoms, 60 k-points, bands at 7 k-points): 18 s on 16 vCPUs (AMD EPYC).", "r²SCAN+SOC single point with band energies (14 atoms, 60 k-points, with a search for the band edges over many further k-points): 13 s on 16 vCPUs (AMD EPYC).", "Together these used 8.3 vCPU-minutes.", "Of these, the runs added for a study of the band edges with spin–orbit coupling (methods run: r²SCAN+SOC) used 3.5 vCPU-minutes.", "A calculation may also rest on runs that weren't added for it."]}}